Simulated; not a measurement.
{"property": "capture of carriers at a defect's level", "host": "wurtzite AlN", "formula": "AlN", "space_group": "P6_3mc", "defect": "Ca on a site of Al next to Li on a site of Al", "symbol": "Ca_Al–Li_Al", "level": "(+2/+1)", "series": ["Capture at the levels of Ca_Al–Li_Al in wurtzite AlN", "Capture at the (+2/+1) level of Ca_Al in wurtzite AlN, alone and with a neighbouring defect", "Capture at the (+2/+1) level of Li_Al in wurtzite AlN, alone and with a neighbouring defect"], "method": "Every value is calculated by DFT, and not measured, in our plane-wave PAW DFT code. Each is under its method's name: the screened hybrid HSE06; DD-r²SCAN, which is r²SCAN with a share of 1/ε∞ = 0.236 of unscreened exact exchange; the middle-range hybrid HISS; or plain r²SCAN, whose gap is too narrow. The cell has 160 sites, on r²SCAN's lattice, with one mean-value k-point and smooth cutoffs centred on 480 eV (HSE06 and HISS) and 510 eV (DD-r²SCAN and r²SCAN). Each charge's start came from a search of many sites, shapes and spins in r²SCAN and HSE06, on an earlier build. HSE06 relaxed those starts. To find two states that a downhill path joins, one charge's structure is then given the other charge and relaxed. Each method relaxed both states at those spins, and followed each along the line through the minima, with closed shells kept unpolarised. Lower electronic states were searched for at both minima's structures, and not at the other points. The points take a looser SCF tolerance than the default, which moved a test's energy by under 0.2 meV. Where the carrier leaves its orbital on the defect, the difference of the two curves is extended as a straight line. Levels have Kumagai and Oba's correction (Phys. Rev. B 89, 195205), and count from that method's own band edges. The ions beyond the cell are added, as a second vibration that a point charge displaces, to the relaxation energies, Huang–Rhys factors, light, barriers and cross-sections. Cross-sections follow Alkauskas, Yan and Van de Walle (Phys. Rev. B 90, 075202), on each method's anharmonic curves. All take HSE06's electron–phonon coupling with the bands within 26 meV of the edge, uncorrected for the cell's charge, and a point charge's Sommerfeld factor at HSE06's harmonic mean mass. That analysis is by our own code. There is no spin–orbit coupling, dispersion term, vibrational entropy or narrowing of the gap by vibrations.", "lab_check": {"result": "This kind missed most of the marks that were set before it was compared with measurements. Only its levels passed. The figures are HSE06's, mostly for Si, Ge and GaN, and no gate oxide or silicon nitride was checked.", "levels": "Passed in HSE06 and DD-r²SCAN, and missed in the other two. 55 of 57 were found, and missed by 0.13 eV on average (10% of the gap), and by up to 0.67. DD-r²SCAN's missed by 0.13, HISS's by 0.18 and r²SCAN's by 0.28. Differences within a host missed by 0.14 eV, which is 90% of their mean size, though those over 0.2 eV had the right sign in 93% of pairs. The only three in oxides (Ga₂O₃ and ZnO) were all about 0.4 eV too shallow (34 to 71% of their depth). HSE06's gaps of GaN and AlN are 8% too narrow, and the other hybrids' 5 to 16% too wide. Oxides' gaps may be further off.", "relaxation_energies": "Missed. 20 were too large by 0.17 eV on average (53% of the measured mean), as an offset and not a factor, and the other hybrids' were larger still. In GaN about 0.07 eV of that comes from how the measured ones are defined. Changes within a host were good to 28%, and those over 0.1 eV had the right sign in 96% of pairs. Ten phonon energies were 37% too low, largely as they leave out the ions beyond the cell.", "light": "Missed. All 16 energies were too low, by 0.45 eV on average (17%; DD-r²SCAN's missed by 12% and HISS's by 11%) and by up to 1.3 in ZnO, though changes over 0.2 eV within a host all had the right sign. Ten widths in GaN were within 11% on average, but their order was unreliable.", "cross_sections": "Missed badly. 30 of 44 got a value. The 16 that release under three times their relaxation energy were off by a median factor of 10, and by up to 10⁵. The other 14 were off by a median factor of about 6,000, and by up to 10¹⁰ or more, nearly all too low, as were all 7 at attractive centres.", "barriers": "Missed. The cross-sections' own had a value for only 11, which missed by 0.02 eV on average, or as much as their size. Of the 16 classical barriers on the curves, 8 were under 0.1 eV, and the rest were 0.12 to 2.3 eV. So a high barrier or a small cross-section here doesn't show that the real capture is slow."}, "known_error": "A random sample, of 69 levels of 25 defects, was repeated in HSE06 in a cell about twice as large, at one k-point. In gaps over 2 eV the levels moved by 0.3% of the gap on average, the relaxation energies by 1.5% of their mean and the barriers by 5% of theirs. In narrower gaps those were 1.3%, 7% and 27%, the last mostly in a few cases. Cross-sections typically moved under twofold, but at worst by over 10⁵ (in Ge). By the later, fuller set of those repeats, about one in nine distances between the minima, and one in seven Huang–Rhys factors, moved by 10% or more. Searching 26 crossings in all coordinates changed their barriers by about 20% of their mean, and lowered 5 by over 0.1 eV. In a small cell, VASP's HSE06 repeated 172 sums of the two relaxation energies to 0.3% of their mean in the wider gaps, and to 0.5% in the narrower. In one more it ended in another electronic state, and was 55% higher. A barrier that rests on an extended curve is rough. Searching 61 defects again, with three times the random moves, found a lower state at 7 of their 183 stable charges (4%).", "definitions": "Q is the mass-weighted distance along the straight line from the higher charge's minimum (x = 0) to the lower's (x = 1). A charge's relaxation energy is its energy at the other's structure above its own minimum. Its phonon energy is from the cell's curvature along Q about that minimum, and its Huang–Rhys factor counts the phonons in its relaxation. A barrier on the curves is the least classical energy at which the two states meet, with the carrier at its band's edge. Tunnelling or a crossing off the line can make a real activation energy far lower, and a repulsive centre's field adds to it. Marcus's is (released − λ)²/4λ, for the mean relaxation energy λ, where the two are within twofold. A capture is inverted if it releases more than the final charge's relaxation energy. Light's energies are vertical ones, between the level and that band's edge. They're given where they lie in the gap and both charges keep the carrier on the defect, and don't show that it glows. A width is at half height, for a Gaussian. It takes one vibration along the line for all those in the cell, and so is narrower than they would give wherever soft and stiff ones both take part. A cross-section is for direct capture by many phonons alone, into one final structure, and is the coefficient over √(3kT/m), with the density-of-states mass. It leaves out capture through excited or hydrogen-like states, other vibrations, Auger capture and light, so a real one can be far larger. The carrier is taken to be in its band, though many oxides trap holes by themselves. A host's atom between the sites, with an empty site beside it, has sometimes just swung aside by about 1 Å, with its bonds whole. A small v is a vacancy.", "notes_with_values_in_HSE06_unless_they_name_another_method": ["Some of these results are doubtful; see the notes after them."], "band_gap_eV": {"HSE06": 5.59, "DD-r²SCAN": 6.65, "HISS": 6.62, "r²SCAN": 4.91}, "level_above_valence_band_eV": {"HSE06": 0.1, "DD-r²SCAN": 0.64, "HISS": 0.57, "r²SCAN": -0.34}, "distance_between_the_minima_u½Å": {"HSE06": 1.4, "DD-r²SCAN": 1.42, "HISS": 1.44, "r²SCAN": 1.17}, "longest_move_of_an_atom_Å": {"HSE06": 0.14, "DD-r²SCAN": 0.14, "HISS": 0.14, "r²SCAN": 0.12}, "part_of_each_relaxation_energy_from_ions_beyond_the_cell_eV": 0.2, "states": [{"charge": 2, "net_spin_μB": 3, "structure_in_HSE06": "One Ca lies 0.42 Å from a 4-fold site of Al, with 5 N at 2.20 to 2.87 Å. One Li lies 0.42 Å from a 4-fold site of Al, with 4 N at 1.86 to 2.04 Å. Those two atoms are 3.03 Å apart. Of the host's other atoms, these have drawn together: N–N from 3.11 to 1.39 Å. Of the host's other atoms, these have drawn apart: Al–N from 1.89 to 3.17 Å.", "relaxation_energy_eV": {"HSE06": 0.65, "DD-r²SCAN": 0.86, "HISS": 0.95, "r²SCAN": 0.31}, "phonon_energy_meV": {"HSE06": 50, "DD-r²SCAN": 53, "HISS": 55, "r²SCAN": 41}, "Huang_Rhys_factor": {"HSE06": 11.0, "DD-r²SCAN": 14.0, "HISS": 15.0, "r²SCAN": 4.4}}, {"charge": 1, "net_spin_μB": 2, "structure_in_HSE06": "One Ca lies 0.45 Å from a 4-fold site of Al, with 5 N at 2.19 to 2.86 Å. One Li lies 0.40 Å from a 4-fold site of Al, with 4 N at 1.86 to 2.04 Å. Those two atoms are 2.94 Å apart. Of the host's other atoms, these have drawn together: N–N from 3.11 to 1.39 Å. Of the host's other atoms, these have drawn apart: Al–N from 1.89 to 3.15 Å.", "relaxation_energy_eV": {"HSE06": 0.87, "DD-r²SCAN": 0.95, "HISS": 1.0, "r²SCAN": 0.55}, "phonon_energy_meV": {"HSE06": 55, "DD-r²SCAN": 57, "HISS": 59, "r²SCAN": 55}, "Huang_Rhys_factor": {"HSE06": 14.0, "DD-r²SCAN": 15.0, "HISS": 15.0, "r²SCAN": 8.1}}], "electron_capture": {"reaction": "Ca_Al–Li_Al(+2) + e⁻ → Ca_Al–Li_Al(+1)", "centre": "attractive", "energy_released_eV": {"HSE06": 5.49, "DD-r²SCAN": 6.01, "HISS": 6.05, "r²SCAN": 5.25}, "barrier_rests_on_an_extended_curve_in": "HSE06, DD-r²SCAN, HISS and r²SCAN", "barrier_on_the_curves_eV": {"HSE06": "over 2.5", "DD-r²SCAN": "over 2.5", "HISS": "over 2.5", "r²SCAN": "over 2.5"}, "Marcus's_barrier_eV": {"HSE06": "over 2.5", "DD-r²SCAN": "over 2.5", "HISS": "over 2.5", "r²SCAN": "over 2.5"}, "emitted_light_eV": {"HSE06": 4.62, "DD-r²SCAN": 5.06, "HISS": 5.05, "r²SCAN": 4.7}, "its_width_at_0_K_eV": {"DD-r²SCAN": 0.59, "HISS": 0.61, "r²SCAN": 0.43}, "doubts_on_the_cross_section": "In HSE06 the capture releases over three times its relaxation energy, where one vibration gives far too little, and other routes usually take over. The coupling was taken at a minimum beyond the stretch over which the curves follow one orbital, so it may be another orbital's. An attractive centre often captures much faster through its hydrogen-like states.", "direct_multiphonon_cross_section_at_300_K_cm²": {"HSE06": "under 1e-24", "DD-r²SCAN": "under 1e-24", "HISS": "under 1e-24", "r²SCAN": "under 1e-24"}, "in_HSE06": {"coupling_eV_per_u½Å": 0.0082, "coupling_taken_at": "Ca_Al–Li_Al(+2)", "Sommerfeld_factor_at_300_K": 22.0}}, "hole_capture": {"reaction": "Ca_Al–Li_Al(+1) + h⁺ → Ca_Al–Li_Al(+2)", "centre": "repulsive", "energy_released_eV": {"HSE06": 0.1, "DD-r²SCAN": 0.64, "HISS": 0.57, "r²SCAN": -0.34}, "barrier_on_the_curves_eV": {"DD-r²SCAN": 0.02, "HISS": 0.04}, "Marcus's_barrier_eV": {"HSE06": 0.14, "DD-r²SCAN": 0.02, "HISS": 0.04, "r²SCAN": 0.35}, "absorbed_light_that_frees_the_carrier_eV": {"HSE06": 0.98, "DD-r²SCAN": 1.58, "HISS": 1.56, "r²SCAN": 0.2}, "doubts_on_the_cross_section": "The coupling was taken at a minimum beyond the stretch over which the curves follow one orbital, so it may be another orbital's.", "direct_multiphonon_cross_section_at_300_K_cm²": {"HSE06": 1.4e-19, "DD-r²SCAN": 2.4e-17, "HISS": 9.7e-18, "r²SCAN": 5.1e-24}, "its_range_among_the_hybrids_in_decades": 2.2, "in_HSE06": {"coupling_eV_per_u½Å": 0.081, "coupling_taken_at": "Ca_Al–Li_Al(+2)", "Sommerfeld_factor_at_300_K": 0.0011, "coefficient_at_300_K_cm³_per_s": 1.3e-12, "cross_section_cm²": {"150 K": 3.7e-21, "450 K": 1e-18}, "its_activation_energy_near_300_K_eV": 0.14}}, "agreement_between_methods": {"the_level_lies": {"in the gap's lower half": "HSE06, DD-r²SCAN and HISS", "outside the gap": "r²SCAN"}, "the_lower_barrier_on_the_curves_is": {"the hole's": "HSE06, DD-r²SCAN, HISS and r²SCAN"}, "the_electron's_capture_is": {"inverted": "HSE06, DD-r²SCAN, HISS and r²SCAN"}, "the_hole's_capture_is": {"not inverted": "HSE06, DD-r²SCAN, HISS and r²SCAN"}, "range_of_λ_among_the_hybrids_as_percent_of_its_mean": 24}, "atoms_in_HSE06": {"orbital_that_takes_the_carrier": "By Löwdin's projections at x = 0.5 and one k-point, which can make like atoms differ, it has 64% on N3 (mostly p) and 6% on N10 (mostly p), and 4% on the half of the atoms that is furthest from the defect.", "bonds_and_near_distances_that_change_most_Å_from_+2_to_+1": ["N3–Li1 2.007 → 1.863", "Al3–N3 1.932 → 1.846", "Al1–N3 1.906 → 1.832", "Al2–N3 1.914 → 1.840", "N9–Al3 1.861 → 1.902", "N8–Al1 1.881 → 1.919"], "columns": "atom | place at x = 0, in Å from the defect's middle | move to x = 1, in Å | moments at x = 0 and 1, in μB | Bader charges likewise", "nearest_atoms": ["Ca1 | -0.94 1.18 -0.16 | 0.07 -0.02 -0.01 | 0.09 0.08 | 1.48 1.48", "Li1 | 0.94 -1.18 0.16 | -0.02 0.04 0.00 | 0.06 0.03 | 0.86 0.86", "N1 | 0.59 -1.09 1.99 | -0.02 -0.01 0.02 | 0.02 0.01 | -2.44 -2.44", "N2 | -0.14 -2.36 -0.91 | -0.02 -0.01 0.00 | 0.38 0.37 | -1.26 -1.26", "N3 | 2.36 -0.08 -0.74 | -0.12 -0.05 0.06 | 0.68 0.01 | -1.81 -2.44", "N4 | -0.81 -1.14 -0.88 | -0.03 -0.02 -0.01 | 0.36 0.36 | -1.27 -1.27", "N5 | 0.72 2.53 -0.66 | 0.03 0.02 0.00 | 0.01 0.01 | -2.37 -2.37", "N6 | -2.64 2.52 -0.64 | 0.03 -0.01 0.01 | 0.02 0.02 | -2.38 -2.38", "N7 | -0.99 1.56 2.17 | 0.00 0.00 -0.01 | 0.63 0.63 | -1.83 -1.83", "Al1 | 3.77 -1.12 0.01 | -0.08 0.07 -0.04 | 0.03 0.00 | 2.48 2.48", "Al2 | 2.19 1.68 -0.01 | 0.02 -0.08 -0.04 | 0.03 0.00 | 2.48 2.48", "Al3 | 2.16 -0.20 -2.66 | 0.00 0.00 0.13 | 0.03 0.00 | 2.49 2.48", "N8 | 3.67 -2.89 -0.63 | 0.01 0.01 0.00 | 0.01 0.00 | -2.49 -2.49", "N9 | 0.65 -1.10 -3.27 | 0.01 0.00 0.00 | 0.01 0.00 | -2.48 -2.48", "N10 | 3.74 2.48 -0.63 | 0.01 0.02 0.01 | 0.05 0.00 | -2.45 -2.49"]}, "curves_in_HSE06": {"columns": "x | Q in u½Å | the cell's energy in eV above its own minimum, of Ca_Al–Li_Al(+2) | of Ca_Al–Li_Al(+1). Brackets mark a point that the curve leaves out, as one charge's electrons are changing their state there or before it, and a dash one that wasn't obtained.", "points": ["-2.14 | -2.98 | 2.584 | –", "-1.55 | -2.16 | 1.390 | –", "-1.00 | -1.40 | 0.595 | –", "-0.49 | -0.68 | 0.142 | (0.857)", "0.00 | 0.00 | 0.000 | (0.675)", "0.25 | 0.35 | 0.037 | 0.387", "0.50 | 0.70 | 0.145 | 0.175", "0.75 | 1.05 | 0.310 | 0.044", "1.00 | 1.40 | (0.447) | 0.000", "1.45 | 2.02 | (0.623) | 0.146", "1.90 | 2.65 | (1.107) | 0.608", "2.36 | 3.29 | (1.923) | 1.409", "2.83 | 3.94 | (3.136) | 2.611"]}, "host_crystal": {"primitive_cell_Å": ["3.1071 0.0000 0.0000", "-1.5536 2.6908 0.0000", "0.0000 0.0000 4.9789"], "supercell_matrix": [[-4, 0, 0], [1, -2, 2], [2, 5, 0]], "nearest_image_Å": 12.4, "means_over_directions_in_r²SCAN": {"optical_permittivity": 4.24, "static_permittivity": 8.23, "mean_longitudinal_optical_phonon_meV": 113}, "masses_of_one_band_and_valley_in_HSE06": {"electron": {"density_of_states": 0.3, "harmonic_mean": 0.3}, "hole": {"density_of_states": 1.6, "harmonic_mean": 0.64}}}, "notes_on_the_results": {"notes_with_values_in_HSE06_unless_they_name_another_method": ["The search for starts, in HSE06 or r²SCAN, met a state well under its own lowest Ca_Al–Li_Al(+2), at this charge or another, in which the host had rearranged further or another defect had formed. That state wasn't taken as a start.", "At the other charge's structure Ca_Al–Li_Al(+2) has a lower electronic state than the one whose values are given: by 0.13 eV in DD-r²SCAN (net spin 1 μB).", "The search for starts, in HSE06 or r²SCAN, met a state well under its own lowest Ca_Al–Li_Al(+1), at this charge or another, in which the host had rearranged further or another defect had formed. That state wasn't taken as a start.", "In HSE06 the carrier changes its orbital on the defect between the minima. The curves keep to one orbital, so barriers beyond that change are less sure.", "In r²SCAN the level lies outside the gap, so one of the two charges would give up its carrier to a band."]}, "run_times": ["HSE06 relaxation and search for lower electronic states in our DFT code, 3 runs (160 atoms): 25 to 33 s each on one H100.", "HSE06 in our DFT code: both charges' relaxations, the points of both curves, and the searches for lower electronic states (160 atoms): 238 s on one H100.", "HSE06 relaxation of the perfect supercell, and band edges in the primitive cell, in our DFT code (160 atoms): 16 s on one H200.", "HSE06 electron–phonon couplings with the band edges in our DFT code (160 atoms): 96 s on one H100.", "DD-r²SCAN in our DFT code: both charges' relaxations, the points of both curves, and the searches for lower electronic states (160 atoms): 268 s on one H100.", "DD-r²SCAN relaxation of the perfect supercell, and band edges in the primitive cell, in our DFT code (160 atoms): 17 s on one H200.", "HISS in our DFT code: both charges' relaxations, the points of both curves, and the searches for lower electronic states (160 atoms): 377 s on one H100.", "HISS relaxation of the perfect supercell, and band edges in the primitive cell, in our DFT code (160 atoms): 34 s on one H200.", "r²SCAN in our DFT code: both charges' relaxations, the points of both curves, and the searches for lower electronic states (160 atoms): 713 s on 32 vCPUs (Intel Xeon 6975P-C).", "r²SCAN relaxation of the perfect supercell, and band edges in the primitive cell, in our DFT code (160 atoms): 12 s on one H200."]}